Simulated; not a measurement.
{"formula": "Ag6VF12", "space_group": "R-3", "property": "Bader charges", "method": {"name": "r²SCAN, with Bader's analysis of the density", "program": "our DFT code", "known_error": "In our tests on over 100 crystals, our DFT code's and VASP's mean charges of an element differed by 0.01 e in the median, and by about 0.3 e at most, in perchlorates, where our DFT code's match a calculation with all the electrons."}, "notes": ["A Bader charge is not an oxidation state: in a salt it's usually smaller, and in an alloy it also counts how the atoms share the space.", "Our own script averages the atoms' charges, and gives any maximum of the density on a bond between two like atoms of a non-metal or metalloid to those atoms.", "The remaining notes are on the crystal's structure and ground state.", "r²SCAN can choose the wrong magnetic order, or give one to a crystal that really has none."], "caution": "The crystal's structure or ground state is in some doubt; see the notes after the results.", "values": {"mean_charges_e": {"Ag": 0.94, "V": 2.49, "F": -0.68}, "mean_basin_volumes_Å3": {"Ag": 18.8, "V": 6.2, "F": 13.7}}, "structure": {"cell": {"a": 10.059, "c": 9.726}, "sites": [["Ag", "18f", 0.0363, 0.2471, 0.6485], ["V", "3a", 0, 0, 0], ["F", "18f", 0.0169, 0.2276, 0.3947], ["F", "18f", 0.0501, 0.1683, 0.8949]], "relaxed_in": "r²SCAN", "starting_structure": "a calculated one from the Alexandria database"}, "ground_state": {"method": "r²SCAN", "program": "our DFT code", "energy_above_hull_meV_per_atom": 17, "magnetic_order": "antiferromagnetic"}, "notes_on_the_results": {"notes": ["The remaining notes are on the crystal's structure and ground state.", "Without a U, the gap in r²SCAN of a compound with moments on an open d shell can be several times too narrow."]}, "run_times": {"this_property": ["Our DFT code, r²SCAN single point with Bader charges (38 atoms, 162 k-points, spin-polarised): 82 s on 16 vCPUs (AMD EPYC)."]}}